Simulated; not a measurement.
{"formula": "BaTa6O16", "space_group": "Amm2", "property": "Bader charges", "method": {"name": "r²SCAN, with Bader's analysis of the density", "program": "our DFT code", "known_error": "In our tests on over 100 crystals, our DFT code's and VASP's mean charges of an element differed by 0.01 e in the median, and by about 0.3 e at most, in perchlorates, where our DFT code's match a calculation with all the electrons."}, "notes": ["Sites are numbered by element in the order of the structure's list, and are given only where an element's atoms differ by 0.05 e or more.", "A Bader charge is not an oxidation state: in a salt it's usually smaller, and in an alloy it also counts how the atoms share the space.", "Our own script averages the atoms' charges, and gives any maximum of the density on a bond between two like atoms of a non-metal or metalloid to those atoms.", "The values leave out spin–orbit coupling.", "The remaining notes are on the crystal's structure and ground state.", "The gap in r²SCAN is typically 20 to 30% too narrow, by our tests."], "values": {"mean_charges_e": {"Ba": 1.63, "Ta": 3.07, "O": -1.25}, "charges_of_unlike_sites_e": {"O1": -1.24, "O2": -1.19, "O3": -1.28, "O4": -1.32, "O5": -1.24, "O6": -1.23, "O7": -1.27, "O8": -1.3, "O9": -1.18, "O10": -1.29}, "mean_basin_volumes_Å3": {"Ba": 21.9, "Ta": 9.1, "O": 14.0}}, "structure": {"cell": {"a": 3.882, "b": 10.283, "c": 15.124}, "sites": [["Ba", "2a", 0, 0, -0.0001], ["Ta", "2b", 0.5, 0, 0.1943], ["Ta", "2b", 0.5, 0, 0.4074], ["Ta", "4e", 0.5, 0.1852, 0.5848], ["Ta", "4e", 0.5, 0.1858, 0.8334], ["O", "2a", 0, 0, 0.1856], ["O", "2a", 0, 0, 0.4032], ["O", "2b", 0.5, 0, 0.5427], ["O", "2b", 0.5, 0, 0.8777], ["O", "4d", 0, 0.1763, 0.8516], ["O", "4d", 0, 0.1908, 0.5812], ["O", "4e", 0.5, 0.1225, 0.2944], ["O", "4e", 0.5, 0.1269, 0.0951], ["O", "4e", 0.5, 0.1504, 0.7112], ["O", "4e", 0.5, 0.1983, 0.4473]], "relaxed_in": "r²SCAN", "starting_structure": "a calculated one from the Materials Project"}, "ground_state": {"method": "r²SCAN", "program": "our DFT code", "energy_above_hull_meV_per_atom": 7, "magnetic_order": "none"}, "run_times": {"this_property": ["Our DFT code, r²SCAN single point with Bader charges (23 atoms, 128 k-points): 81 s on 4 vCPUs (AMD EPYC)."]}}